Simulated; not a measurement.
{"formula": "Hf2Ni3Zn2", "space_group": "R-3m", "property": "orbital make-up of the electronic states", "method": {"name": "r²SCAN, with Löwdin's projections of the states", "program": "our DFT code", "known_error": "In our tests on 61 crystals, our DFT code and VASP agreed within 0.05 eV on a centre and 1 point on a share nine times in ten, but another choice of orbitals often changes a share by 10 to 60% of itself, and typically moves a centre by 0.1 eV, or by 0.3 for an early metal's d and 0.7 for a metal's p."}, "notes": ["Our DFT code projects the states on free atoms' orbitals, made orthogonal by Löwdin's method, and our own script averages over energy, so counts and shares are approximate.", "A shell's centre is the mean energy of the middle 80% of its filled states, over all its element's atoms, and its marks are the means around their 10% and 90% points. Its count includes its share of the bonds, so a formally empty shell has one too.", "In our tests against measurement (in arXiv:1505.05245 and arXiv:2007.11150), r²SCAN put the d states of Zn and Cd 1.6 to 3.2 eV too high.", "Energies are from the Fermi level, and states are counted down to −12 eV, or −17 for Hf 5d and Zn 3d. A shell may have gaps between its marks, so its centre is a mean and needn't be a level. Weight in a distant band can pull a mark far out, and the centre too.", "Densities of states are of both spins, and are converged to about 5%, except beside narrow peaks and in dips. Those at the Fermi level are averaged over about 0.1 eV, so beside a steep edge they take in its tail.", "The rest of the states lies in shells that aren't named, such as most elements' outer s, or in no orbital, as between the atoms. Most metals' empty p shells aren't projected on, so their neighbours' counts and shares take in part of that weight.", "These states are calculated without spin–orbit coupling, which would split Hf 5d."], "caution": "The crystal's structure or ground state is in some doubt; see the notes after the results.", "structure": {"cell": {"a": 4.355, "c": 18.997}, "sites": [["Hf", "6c", 0, 0, 0.3911], ["Ni", "3a", 0, 0, 0], ["Ni", "6c", 0, 0, 0.2572], ["Zn", "6c", 0, 0, 0.1323]], "relaxed_in": "r²SCAN", "starting_structure": "a calculated one from the Alexandria database"}, "values": {"filled_shells": {"Hf 5d": {"electrons_per_atom": 3.4, "centre_eV": -2.84, "lower_mark_eV": -5.4, "upper_mark_eV": -0.7}, "Ni 3d": {"electrons_per_atom": 8.9, "centre_eV": -2.44, "lower_mark_eV": -3.7, "upper_mark_eV": -1.4}, "Zn 3d": {"electrons_per_atom": 9.9, "centre_eV": -7.52, "lower_mark_eV": -7.7, "upper_mark_eV": -7.2}}, "states_at_the_fermi_level_per_eV_per_atom": 0.43, "mean_states_per_eV_per_atom_in_ranges_from_the_fermi_level": {"−1.5 to 0 eV": 0.55, "−0.3 to 0 eV": 0.35, "0 to 0.3 eV": 0.47, "0 to 1.5 eV": 0.55}, "shares_at_the_fermi_level_percent": {"Ni 3d": 37, "Hf 5d": 36, "the rest": 27}, "states_at_the_fermi_level_per_eV_per_atom_of_its_element": {"Hf 5d": 0.54, "Ni 3d": 0.37, "Zn 3d": 0.005}}, "ground_state": {"method": "r²SCAN", "program": "our DFT code", "energy_above_hull_meV_per_atom": 70, "magnetic_order": "ferromagnetic"}, "notes_on_the_results": {"notes": ["Within 1.5 eV of the Fermi level the density of states, per eV and atom and averaged over about 0.1 eV, is highest (0.90) at the lower end of that range. Within 1.5 eV of the Fermi level it is lowest (0.30) at −0.25 eV.", "The remaining notes are on the crystal's structure and ground state.", "DFT often gives a metal weak moments that the real one lacks, so this one's may not be real."]}, "run_times": {"this_property": ["Our DFT code, r²SCAN single point with density of states (7 atoms, 10×10×10 k-mesh, 18×18×18 k-mesh for the density of states, spin-polarised): 66 s on 16 vCPUs (AMD EPYC)."]}}